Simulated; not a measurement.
{"material": "amorphous Ta₅₅Hf₂₇Zr₁₀Nb₈ oxide", "family": "optical oxide films and glasses", "design": {"base": "Ta", "second": "Hf", "second_percent": 27, "third": "Nb", "third_percent": 8, "fourth": "Zr", "fourth_percent": 10}, "nominal_atomic_percent": {"Hf": 8.14, "Nb": 2.41, "O": 69.83, "Ta": 16.59, "Zr": 3.02}, "method": "The learned potential PET-MAD-S 1.6 cooled 6 melts of about 98 atoms (starting temperature 4000 to 4500 K) at 89 to 99 K/ps, with its pressure corrected to DFT's, to 45% of their starting temperature, and then to 300 K in a few ps. r²SCAN+rVV10 then relaxed each glass's atoms and volume at 0 K. Springs kept the hot anions from pairing. So fast a quench leaves more disorder than a real glass has, and the composition may really crystallise or unmix. VASP then calculated the cells in r²SCAN+rVV10 at one k-point, without spin. A cell counts as relaxed if no force is over 0.15 eV/Å. A learned potential proposes how the ions follow a strain or a field, and directions in which it slides are pinned. That can leave one cell's modulus a fifth too high. The moduli are Voigt's averages, an upper bound. Neighbours are counted within 1.32 times the cation's usual distance to its three nearest anions, and their means are over the cations. The mean bond length averages each kind of bond's median. The formation energy is from the elements' crystals and molecules, whose runs had their own cutoff and k-meshes, with no correction. The electrons' responses are plain r²SCAN's. The spectrum is of independent electrons on a finer mesh, with the empty bands raised by HSE06's shift. Tauc's line is fitted where α is 30,000 to 200,000 per cm, and no gap is given where it ends well below the cells' lowest transitions. The index is at 633 nm, from ε∞ in a finite field, with that spectrum's dispersion.", "check_against_measurements": {"summary": "Against measurements on dense films and bulk glasses of oxides and oxynitrides, this method's mean error, and its root-mean-square error in a change, were: density 1% low and 5% (45 cases); Young's modulus 18% low and 21% (29 cases); index 1% high and 3% (34 cases); dielectric constant κ 3% low and 37% (76 cases); Tauc gap 13% low and 23% (31 cases, and 1 with no value). Over amorphous materials of all sorts, they were 1% high and 2% for 50 bond lengths, and 1% high and 13% for 53 coordination numbers. No formation energy or thermal conductivity was compared.", "properties": {"density": {"bar": "met", "least_change_taken_as_resolved": "12%"}, "Young's modulus": {"bar": "missed, with an error in a change of 21% (23% among films), against a bar of 11% and 64% for predicting no change", "least_change_taken_as_resolved": "26%"}, "refractive index": {"bar": "missed, with an error in a change of 4.1% among films, against a bar of 3.5% and 19% for predicting no change", "least_change_taken_as_resolved": "7%"}, "dielectric constant κ": {"bar": "missed, with an error in a change of 37% (45% among films), against a bar of 15% and 90% for predicting no change", "least_change_taken_as_resolved": "57%"}, "Tauc gap": {"bar": "missed, with an error in a change of 23%, against a bar of 9% and 39% for predicting no change", "least_change_taken_as_resolved": "26%"}, "mean bond length": {"bar": "missed, with an error in a change of 2.7% among films, against a bar of 2% and 22% for predicting no change", "least_change_taken_as_resolved": "4%"}, "mean coordination number": {"bar": "missed, with an error in a change of 13% (15% among films), against a bar of 10% and 69% for predicting no change", "least_change_taken_as_resolved": "17%"}}}, "density_g_per_cm3": {"mean": 7.447, "standard_error": 0.054, "cells": 6}, "youngs_modulus_gpa": {"mean": 100.421, "standard_error": 3.519, "cells": 6}, "refractive_index": {"mean": 2.099, "standard_error": 0.011, "cells": 4}, "static_dielectric_constant": {"mean": 17.959, "standard_error": 0.198, "cells": 4}, "tauc_gap_ev": {"mean": 4.68, "standard_error": 0.044, "cells": 4}, "mean_coordination": {"mean": 5.916, "standard_error": 0.029, "cells": 6}, "mean_bond_length_angstrom": {"mean": 2.021, "standard_error": 0.006, "cells": 6}, "formation_energy_ev_per_atom": {"mean": -3.237, "standard_error": 0.007, "cells": 6}, "reuss_lower_bound_on_youngs_modulus_gpa": 85.773, "neighbours": {"Hf": {"O": {"number": 6.167, "median_distance_angstrom": 2.088}}, "Nb": {"O": {"number": 5.643, "median_distance_angstrom": 1.975}}, "O": {"Hf": {"number": 0.718, "median_distance_angstrom": 2.088}, "Nb": {"number": 0.192, "median_distance_angstrom": 1.975}, "Ta": {"number": 1.367, "median_distance_angstrom": 1.97}, "Zr": {"number": 0.279, "median_distance_angstrom": 2.126}}, "Ta": {"O": {"number": 5.745, "median_distance_angstrom": 1.97}}, "Zr": {"O": {"number": 6.389, "median_distance_angstrom": 2.126}}}, "spectrum": {"note": "Near and below the gap it includes the defect states that so fast a quench leaves.", "photon_energy_ev": [3.7, 4.2, 4.7, 5.2, 5.7, 6.2, 6.7, 7.2, 7.7], "epsilon_2": [0.0, 0.0, 0.039, 0.673, 2.214, 4.006, 4.97, 5.255, 4.982]}, "notes_on_the_results": {"remarks": ["HSE06's highest filled and lowest empty levels at Γ, which may be a defect's, lie 4.62, 4.45, 4.85, 4.66 eV apart in the cells. It puts the six levels on each side of the gap 1.07 eV further apart, on average, than r²SCAN does.", "Tauc's line is fitted to the cells' mean r²SCAN spectrum of independent electrons, raised by that much, where α is 30,000 to 200,000 cm⁻¹. α first reaches 10,000 cm⁻¹ at 4.85 eV and 100,000 cm⁻¹ at 5.35 eV.", "The cells' own indices are 2.074, 2.089, 2.120, 2.113, and those cells' mean density is 7.397 g/cm³."]}, "run_times": ["melt and quench on the learned potential PET-MAD-S 1.6 (with VASP's single points, to correct its pressure), 6 runs (96 to 103 atoms): 5,649 to 7,547 s each on 4 vCPUs (AMD EPYC).", "r²SCAN+rVV10 relaxation in VASP, 6 runs (96 to 103 atoms): 512 to 1,317 s each on 16 vCPUs (AMD EPYC, Intel Xeon).", "r²SCAN response to a field in VASP, 4 runs (96 to 103 atoms): 1,163 to 2,489 s each on 16 vCPUs (AMD EPYC, Intel Xeon).", "r²SCAN+rVV10 force constants in VASP, 4 runs (96 to 103 atoms): 473 to 1,091 s each on 16 vCPUs (AMD EPYC, Intel Xeon).", "r²SCAN+rVV10 elastic constants in VASP, 6 runs (96 to 103 atoms): 1,268 to 1,476 s each on 16 vCPUs (AMD EPYC, Intel Xeon).", "HSE06 levels in VASP, 4 runs (96 to 103 atoms): 218 to 370 s each on 16 vCPUs (AMD EPYC, Intel Xeon).", "r²SCAN optical spectrum in VASP, 4 runs (96 to 103 atoms): 590 to 876 s each on 16 vCPUs (AMD EPYC, Intel Xeon)."]}